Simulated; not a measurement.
{"formula": "CeMg2Rh3", "space_group": "P-3m1", "property": "electric field gradients and quadrupole couplings", "method": {"name": "r²SCAN", "program": "dft", "known_error": "In our tests on 74 crystals, 83 quadrupole couplings of various elements lay typically 10% from the measured ones, and within 25% four times in five, though small ones can be far off."}, "notes": ["The gradients are for atoms at rest. Vzz is the tensor's principal value of largest size. A coupling is the size of eQVzz/h, for the isotope's tabulated quadrupole moment Q (Stone, IAEA, INDC(NDS)-0833, 2021). A site's number counts its element's sites in the structure's order.", "Spin–orbit coupling is left out, which can move the gradients at and beside Ce. In our tests it moved some heavy elements' by next to nothing, and Bi's in Bi₂Se₃ by over half.", "The remaining notes are on the crystal's structure and ground state.", "r²SCAN leaves the 4f electron of trivalent Ce at the Fermi level, which can make an insulator a metal. A partly filled 4f shell has several states in r²SCAN, and a calculation can end in one that is up to 0.1 eV per atom above the lowest."], "caution": "Some of these results are doubtful; see the notes after them.", "structure": {"cell": {"a": 4.593, "c": 5.518}, "sites": [["Ce", "1a", 0, 0, 0], ["Mg", "2d", "1/3", "2/3", 0.3531], ["Rh", "1b", 0, 0, 0.5], ["Rh", "2d", "1/3", "2/3", 0.8324]], "relaxed_in": "r²SCAN", "starting_structure": "a calculated one from the Alexandria database"}, "values": {"sites": {"Ce": {"Vzz_1e21_V_per_m2": null}, "Mg": {"Vzz_1e21_V_per_m2": -0.1, "asymmetry": 0.0, "Vzz_axis": "along c (towards a neighbouring Rh)", "isotope": "25Mg", "quadrupole_coupling_size_MHz": 0.464, "highest_NQR_line_MHz": 0.139}, "Rh1": {"Vzz_1e21_V_per_m2": 16.3, "asymmetry": 0.0}, "Rh2": {"Vzz_1e21_V_per_m2": -5.38, "asymmetry": 0.0}}}, "ground_state": {"method": "r²SCAN", "program": "dft", "energy_above_hull_meV_per_atom": 0, "magnetic_order": "none"}, "notes_on_the_results": {"notes": ["In 10²¹ V/m², Vzz comes out as +5.34 (asymmetry 0.00) at Ce. That isn't given as a value, since the f shell may be partly filled, and this calculation can't be relied on for which of its orbitals are filled.", "At Rh1 and Rh2, a coarser mesh of k-points may change the gradient by up to a quarter, or by 0.04 × 10²¹ V/m² where it is small."]}, "run_times": {"this_property": ["r²SCAN single point with electric field gradients (6 atoms, 3,888 k-points): 46 s on 16 vCPUs (Intel Xeon).", "r²SCAN single point with electric field gradients (6 atoms, 2,304 k-points): 75 s on 4 vCPUs (Intel Xeon).", "Together these used 17 vCPU-minutes."]}}